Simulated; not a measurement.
{"formula": "Cu4ScTe4", "space_group": "I-42m", "property": "electric field gradients and quadrupole couplings", "method": {"name": "r²SCAN", "program": "dft", "known_error": "In our tests on 74 crystals, 83 quadrupole couplings of various elements lay typically 10% from the measured ones, and within 25% four times in five, though small ones can be far off."}, "notes": ["The gradients are for atoms at rest. Vzz is the tensor's principal value of largest size. A coupling is the size of eQVzz/h, for the isotope's tabulated quadrupole moment Q (Stone, IAEA, INDC(NDS)-0833, 2021). A site's number counts its element's sites in the structure's order.", "Spin–orbit coupling is left out, which can move the gradients at and beside Te. In our tests it moved some heavy elements' by next to nothing, and Bi's in Bi₂Se₃ by over half."], "caution": "Some of these results are doubtful; see the notes after them.", "values": {"sites": {"Cu1": {"Vzz_1e21_V_per_m2": 0.37, "asymmetry": 0.05, "Vzz_axis": "at right angles to c", "isotope": "63Cu", "quadrupole_coupling_size_MHz": 1.95, "highest_NQR_line_MHz": 0.975}, "Cu2": {"Vzz_1e21_V_per_m2": -0.73, "asymmetry": 0.55, "Vzz_axis": "at right angles to c", "isotope": "63Cu", "quadrupole_coupling_size_MHz": 3.88, "highest_NQR_line_MHz": 2.03}, "Sc": {"Vzz_1e21_V_per_m2": -0.6, "asymmetry": 0.0, "isotope": "45Sc", "quadrupole_coupling_size_MHz": 3.18, "highest_NQR_line_MHz": 0.682}, "Te": {"Vzz_1e21_V_per_m2": -7.5, "asymmetry": 0.02}}}, "structure": {"cell": {"a": 5.99, "c": 12.248}, "sites": [["Cu", "4c", 0, 0.5, 0], ["Cu", "4e", 0, 0, 0.2347], ["Sc", "2a", 0, 0, 0], ["Te", "8i", 0.2351, 0.2351, 0.371]], "relaxed_in": "r²SCAN", "starting_structure": "a calculated one from the Alexandria database"}, "ground_state": {"method": "r²SCAN", "program": "dft", "energy_above_hull_meV_per_atom": 54, "magnetic_order": "none"}, "notes_on_the_results": {"notes": ["At Cu1, a coarser mesh of k-points changes the gradient by 7%.", "By Löwdin's projections, Cu1's d orbitals hold 9.78 electrons, and dxy + dx²−y² − (dxz + dyz)/2 − dz² is +0.02, with z along the axis of Vzz; Cu2's d orbitals hold 9.79 electrons, and dxy + dx²−y² − (dxz + dyz)/2 − dz² is +0.02, with z along the axis of Vzz. These counts move charge from anions to cations, so they compare only between sites with like neighbours, and to about 0.03 electron. A positive imbalance makes Vzz more positive, but uneven p orbitals, which aren't counted, often outweigh it.", "At Sc and Te, a coarser mesh of k-points may change the gradient by up to a quarter, or by 0.04 × 10²¹ V/m² where it is small."]}, "run_times": {"this_property": ["r²SCAN single point with electric field gradients (9 atoms, 2,025 k-points): 45 s on 16 vCPUs (Intel Xeon).", "r²SCAN single point with electric field gradients (9 atoms, 864 k-points): 86 s on 4 vCPUs (Intel Xeon).", "r²SCAN single point (9 atoms, 392 k-points): 67 s on 4 vCPUs (Intel Xeon).", "Together these used 22 vCPU-minutes."]}}